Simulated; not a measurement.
{"title": "Ordered monolayers of R–OH (R = octyl) on bare monoclinic WO₃(001)", "method": "Plane-wave PAW DFT in VASP 6.6.1, at 0 K with no vibrations. rev-vdW-DF2 relaxed the structures, and r²SCAN+rVV10, optB88-vdW and BEEF-vdW are single points on those. The three vdW-DFs use VASP's recommended PAW datasets at 500 eV, and r²SCAN+rVV10 harder ones at 600 eV. The single points have real-space projectors, a dipole correction and on a metal a finer mesh of k-points than the relaxations. Smearing is Gaussian, of 0.15 eV on a metal and otherwise 0.03, and energies are extrapolated to none. At each density, rigid molecules with extended chains were packed from random starts, the learned potential PET-MAD-S with D3 relaxed and varied the best of those, and DFT relaxed the lowest few. The free molecule is the lowest of up to four conformers, with its chain extended. A second search on the potential began from the lowest arrangements of the heads and their protons that it had found with ethyl tails.", "known_errors": "This kind of calculation missed our marks against measured monolayers, each of which was compared at its measured density, or else at the one with the lowest energy per molecule. For 33 layers the change of work function was off by 0.5 to 0.6 eV (69 to 87%, by the functional), mostly too negative, which is about as poor as guessing one value. Only 8 of those were measured from a clean face, and there rev-vdW-DF2 was off by 0.4 eV (56%). The tilts of 22 were off by 23° (109%), mostly too large. The thicknesses of 13 were off by 18%, and the densities of 18 by 19%, both mostly too small. The energies are unchecked. A second, harder search of 55 random layers found a packing over 0.1 eV lower for 3 of them, by up to 0.3 eV (16%). It moved their changes of work function, which depend strongly on the packing, by about 0.14 eV (12%) on average, and by up to 1.6 eV. Finer k-points moved 16 layers' energies by at most 0.02 eV (0.3% on average). The layer is a perfect crystal with at most three molecules in its cell, on a flat face. So small a cell can space the heads unevenly, which overstates a layer's crowding. A real layer has disordered chains, domains and pinholes, and may rebuild the face, as thiolates do on Cu, Ag and Au by binding adatoms. The search started from the stated form of the head, with acidic protons free to move, so another form may be lower. No barrier to forming the layer, or to its falling apart, was calculated. The energies leave out the entropy that a gas loses on binding, and any solvent, so they don't by themselves say which density forms. ", "face": {"name": "bare monoclinic WO₃(001)", "made": "The slab was cut from the bulk crystal, with 4 layers of octahedra, of which the lowest 2 are held. Half of the outer W keep their upright O. Its back is bare and relaxed. It keeps the lattice constants of r²SCAN+rVV10, and was relaxed again in each layer's own cell.", "caveat": "The crystal's relaxed lattice is up to 2.5% from the measured one (Acta Cryst. B 25, 1420), and the slab's W planes lie 3 to 4% further apart than in that relaxed crystal."}, "molecule": {"formula": "C₈H₁₈O", "smiles": "OCCCCCCCC", "R": "octyl"}, "equation": "R–OH → RO* + H*", "notation": "* marks what is on the face, and a negative energy is downhill from the clean face and the gas. The H* is on one of the face's anions. A tilt is from the face's normal, and the thickness runs from the clean face's highest atom to each molecule's highest, both other than H, and is averaged over the cell's molecules. The change of work function is that of the vacuum level over the face, against that under the slab. It leaves out band bending.", "layers": [{"molecules_per_nm²": 3.69, "area_per_molecule_Å²": 27.1, "molecules_in_the_cell": 2, "k_points": "2×2", "energy_of_the_equation_per_molecule_eV": {"rev-vdW-DF2": -1.78, "r²SCAN+rVV10": -1.89, "optB88-vdW": -2.14, "BEEF-vdW": -1.28}, "energy_per_area_in_rev-vdW-DF2_eV_per_nm²": -6.6, "change_of_work_function_eV": {"rev-vdW-DF2": -1.83, "r²SCAN+rVV10": -1.83, "optB88-vdW": -1.83, "BEEF-vdW": -1.81}, "tilt_of_each_tail_degrees": [50, 50], "thickness_Å": 6.5, "gauche_bonds_within_the_cell's_tails": 0, "each_molecule's_bonds_to_the_face_Å": ["O–W 2.28", "O–W 2.29"], "packings_relaxed_with_the_potential": 426, "DFT's_other_packings_above_it_eV_per_molecule": [0.02, 0.35], "doubts": ["Some of these results are doubtful; see the notes after them."], "notes_on_the_results": {"doubts": ["Protons moved as it relaxed. In each cell the molecules have given none to the face, where by the equation they give 2. The values are of the relaxed structure."]}}, {"molecules_per_nm²": 1.84, "area_per_molecule_Å²": 54.2, "molecules_in_the_cell": 1, "k_points": "2×2", "energy_of_the_equation_per_molecule_eV": {"rev-vdW-DF2": -1.77, "r²SCAN+rVV10": -1.88, "optB88-vdW": -2.1, "BEEF-vdW": -1.3}, "energy_per_area_in_rev-vdW-DF2_eV_per_nm²": -3.3, "change_of_work_function_eV": {"rev-vdW-DF2": -1.15, "r²SCAN+rVV10": -1.15, "optB88-vdW": -1.15, "BEEF-vdW": -1.14}, "tilt_of_each_tail_degrees": [76], "thickness_Å": 3.6, "gauche_bonds_within_the_cell's_tails": 0, "each_molecule's_bonds_to_the_face_Å": ["O–W 2.25"], "packings_relaxed_with_the_potential": 206, "DFT's_other_packings_above_it_eV_per_molecule": [0.07, 0.07], "doubts": ["Some of these results are doubtful; see the notes after them."], "notes_on_the_results": {"doubts": ["Protons moved as it relaxed. In each cell the molecules have given none to the face, where by the equation they give 1. The values are of the relaxed structure."]}}], "between_the_densities": {"molecules_per_nm²_with_the_lowest_energy_per_molecule": {"rev-vdW-DF2": 3.69, "r²SCAN+rVV10": 3.69, "optB88-vdW": 3.69, "BEEF-vdW": 1.84}, "one_density_is_within_0.05_eV_of_the_lowest_in_every_method": true, "energy_of_each_added_molecule_eV": {"from 1.84 to 3.69 per nm²": {"rev-vdW-DF2": -1.8, "r²SCAN+rVV10": -1.9, "optB88-vdW": -2.2, "BEEF-vdW": -1.3}}, "note": "An added molecule's energy is a small difference between two layers, which magnifies their errors several times."}, "structure_of_one_layer": {"molecules_per_nm²": 3.69, "cell_Å": [[5.187, 5.208, 0.0], [-5.229, 5.208, 0.0], [0.0, 0.0, 48.0]], "atoms_Å": ["O -0.80 6.32 1.00 held", "O -1.10 1.44 1.01 held", "O 2.88 4.85 2.70 held", "O -2.56 7.49 2.78 held", "O -4.86 5.13 2.78 held", "W 4.05 6.33 2.66 held", "W -1.08 6.26 2.66 held", "O -2.29 4.81 2.75 held", "O 0.05 7.77 3.19 held", "W -3.74 3.76 3.41 held", "W 1.56 3.66 3.41 held", "O 0.37 5.11 3.17 held", "O 2.63 7.51 3.17 held", "O 0.11 2.53 3.24 held", "O 4.07 5.95 4.96 held", "O -1.42 6.23 4.98 held", "O 1.92 3.69 5.10 held", "O -3.69 4.07 5.10 held", "O 0.40 7.39 6.67 held", "O -2.21 2.54 6.73 held", "O 0.05 4.71 6.72 held", "W -1.01 6.20 6.66 held", "W -1.07 1.10 6.66 held", "O 0.46 2.13 6.73 held", "O 2.63 5.15 7.22 held", "W 1.60 3.62 7.29 held", "W -3.71 3.69 7.29 held", "O -0.02 9.96 7.22 held", "O -2.19 7.70 7.23 held", "O -2.53 5.11 7.28 held", "O -0.68 6.24 8.86 held", "O -0.98 1.37 8.87 held", "O 1.48 8.46 9.00", "O 1.19 3.57 9.01", "O 3.11 4.63 10.51", "O -2.56 7.24 10.64", "O -4.65 5.12 10.69", "W 4.18 6.15 10.59", "W -1.03 6.15 10.59", "O -2.05 4.59 10.59", "O 0.01 7.72 11.16", "W 1.57 8.75 11.16", "W 1.58 3.56 11.16", "O 0.54 5.13 11.11", "O 2.65 7.22 11.06", "O 0.08 2.47 11.23", "O 4.09 5.78 12.75", "O -1.38 6.03 12.77", "O 2.04 3.60 12.87", "O -3.44 3.87 12.89", "O 0.60 7.15 14.37", "O -1.97 2.39 14.68", "O 0.15 4.51 14.52", "W -0.90 6.07 14.47", "W 4.33 6.07 14.48", "O 0.66 1.91 14.41", "O 2.77 5.03 15.17", "W 1.72 3.49 15.05", "W 1.69 8.69 15.05", "O 0.10 9.71 14.85", "O -1.99 7.58 14.99", "O -2.40 4.98 15.22", "O 1.42 8.22 16.73", "O 1.25 3.23 16.72", "O -0.44 1.16 16.70", "C -1.35 1.11 17.83", "C -1.46 -0.28 18.42", "C -2.49 -0.25 19.55", "C -2.89 -1.62 20.10", "C -3.88 -1.52 21.26", "C -4.43 -2.86 21.75", "C -5.42 -2.72 22.90", "C -5.98 -4.06 23.38", "H -0.98 1.83 18.58", "H -2.34 1.46 17.48", "H -0.48 -0.62 18.78", "H -1.79 -0.99 17.64", "H -3.41 0.25 19.19", "H -2.11 0.38 20.38", "H -3.34 -2.22 19.28", "H -1.99 -2.18 20.43", "H -3.40 -0.99 22.10", "H -4.73 -0.87 20.95", "H -4.92 -3.38 20.90", "H -3.59 -3.51 22.06", "H -4.92 -2.21 23.75", "H -6.25 -2.06 22.60", "H -6.49 -4.59 22.56", "H -5.17 -4.72 23.75", "H -6.70 -3.93 24.20", "O -0.33 6.19 16.68", "C -1.27 6.27 17.79", "C -1.48 4.91 18.43", "C -2.53 4.99 19.54", "C -2.94 3.63 20.10", "C -3.94 3.74 21.27", "C -4.46 2.39 21.75", "C -5.45 2.51 22.91", "C -5.98 1.15 23.38", "H -0.86 6.99 18.52", "H -2.22 6.68 17.41", "H -0.52 4.52 18.82", "H -1.83 4.20 17.65", "H -3.43 5.50 19.15", "H -2.15 5.63 20.36", "H -3.39 3.03 19.29", "H -2.05 3.08 20.44", "H -3.46 4.27 22.11", "H -4.79 4.37 20.96", "H -4.95 1.86 20.91", "H -3.61 1.75 22.06", "H -4.96 3.03 23.76", "H -6.29 3.15 22.61", "H -6.49 0.62 22.56", "H -5.17 0.51 23.74", "H -6.71 1.27 24.21", "H 0.35 6.91 16.79", "H 0.19 1.93 16.81"]}, "run_times": ["rev-vdW-DF2 relaxation of a molecule in VASP, with the learned potential PET-MAD-S choosing the steps, 2 runs (27 atoms): 233 to 370 s each on 32 vCPUs (AMD EPYC).", "single points of a molecule in VASP, in rev-vdW-DF2, optB88-vdW, BEEF-vdW (27 atoms): 374 s on 32 vCPUs (AMD EPYC).", "single points of a molecule in VASP, in r²SCAN+rVV10 (27 atoms): 314 s on 32 vCPUs (Intel Xeon).", "search over packings with the learned potential PET-MAD-S and D3, 6 runs (82 to 118 atoms): 762 to 1,169 s each on 32 vCPUs (AMD EPYC, Intel Xeon).", "rev-vdW-DF2 relaxation in VASP, with the learned potential PET-MAD-S choosing the steps, 9 runs (64 to 118 atoms): 935 to 10,276 s each on 32 vCPUs (AMD EPYC, Intel Xeon).", "single points in VASP, in rev-vdW-DF2, optB88-vdW, BEEF-vdW, 3 runs (64 to 118 atoms): 596 to 821 s each on 32 vCPUs (AMD EPYC).", "single points in VASP, in r²SCAN+rVV10, 3 runs (64 to 118 atoms): 817 to 1,529 s each on 32 vCPUs (AMD EPYC, Intel Xeon).", "single points in VASP, in rev-vdW-DF2, with spin, 2 runs (91 to 118 atoms): 660 to 691 s each on 32 vCPUs (AMD EPYC).", "search over packings with the learned potential PET-MAD-S and D3, 6 runs (73 to 91 atoms): 398 to 933 s each on 16 vCPUs (AMD EPYC, Intel Xeon)."]}